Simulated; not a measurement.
{"formula": "CoRhAs", "space_group": "Pnma", "property": "surface energy and work function", "of": {"face": "(0 0 1)", "termination": "Rh, with As at 0.28 Å beneath it as cut"}, "method": {"name": "r²SCAN on a slab", "program": "dft", "known_error": "In our r²SCAN tests on four faces of Fe and Ni, work functions were 0.25 to 1.0 eV too low, and Fe's mean surface energy matched measurement; other magnets' are untested."}, "notes": ["The slab was started in the crystal's magnetic order, and no other was tried at the face.", "The surface stress is rough: in our test on one face of a metal, it went from 0.8 to 1.9 N/m with the mesh and the thickness.", "The moments are sizes, for each element's outermost atoms, however deep those lie. Each is within a sphere whose radius is about 0.4 of its atom's shortest bond, so a change in that bond at the face changes the value by that alone.", "The cut breaks 26.8 Co–Rh (2.79 to 2.86 Å), 17.8 Rh–As (2.64 Å) and 8.9 Co–As (2.29 Å) bonds per nm², for the two new faces together.", "The slab is bare and stoichiometric. A learned potential (PET-OMat) chose its cut and starting positions, from which r²SCAN relaxed it. A reconstruction may have been missed, and no other thickness was tried.", "The remaining notes are on the crystal's structure and ground state.", "A real form can lie above another if it is made at high pressure or temperature. DFT can also misrank two forms, as r²SCAN puts rutile above anatase, and hcp Co above bcc.", "r²SCAN puts the magnetic metals Cr, Fe and Co too low in energy beside many of their compounds, so one that has been made can seem unstable, most of all where that element is among its competing phases.", "r²SCAN can give a metal moments that are too large, or that the real one lacks, and can choose the wrong order."], "caution": "The crystal's structure or ground state is in some doubt; see the notes after the results.", "values": {"surface_energy_J_per_m2": 1.48, "work_function_eV": 4.53, "tensile_surface_stress_averaged_over_directions_N_per_m": 1.5, "outer_atoms_move_out_from_slab_middle_A": {"Rh": -0.25}, "moment_within_spheres_of_topmost_atoms_μB": {"Co": 1.62}, "their_moment_within_spheres_in_the_crystal_μB": {"Co": 0.85}}, "structure": {"cell": {"a": 5.992, "b": 3.74, "c": 6.924}, "sites": [["Co", "4c", 0.1396, 0.25, 0.0605], ["Rh", "4c", 0.036, 0.25, 0.6674], ["As", "4c", 0.2634, 0.25, 0.3731]], "relaxed_in": "r²SCAN", "starting_structure": "a measured one from the Crystallography Open Database", "slab": {"atoms": 24, "thickness_A": 13.8, "surface_cell": {"a": 3.74, "b": 5.99, "gamma": 90.0}}}, "ground_state": {"method": "r²SCAN", "program": "dft", "energy_above_hull_meV_per_atom": 115, "magnetic_order": "ferromagnetic"}, "notes_on_the_results": {"notes": ["The remaining notes are on the crystal's structure and ground state.", "Another structure of this formula, one built by analogy with a form of NiRhAs, in space group P4/nmm, lies 6 meV per atom below the crystal."]}, "run_times": {"this_property": ["The learned potential PET-OMat, first guess at the structure, which DFT may not use (12 atoms): 16 s on 4 vCPUs (AMD EPYC).", "The learned potential PET-OMat, screening and relaxations of candidate slabs, 3 runs (at most 96 atoms): from 66 s (1 face) to 3.3 min (13 faces) on 16 vCPUs (AMD EPYC), summing to 5.7 min.", "r²SCAN relaxation in a fixed cell, 2 runs (spin-polarised, cell with vacuum): 72 s (24 atoms, 60 k-points, 6 steps) and 6.0 min (60 atoms, 24 k-points, 7 steps) on 16 vCPUs (AMD EPYC).", "r²SCAN relaxation in a fixed cell (24 atoms, 70 k-points, spin-polarised, cell with vacuum, 7 steps): 7.9 min on 4 vCPUs (Intel Xeon Platinum 8488C).", "r²SCAN single point, 4 runs (spin-polarised): from 37 s (12 atoms, 1,320 k-points) to 3.7 min (60 atoms, 48 k-points, cell with vacuum) on 16 vCPUs (AMD EPYC), summing to 6.5 min.", "r²SCAN single point, 2 runs (spin-polarised): 2.8 min (12 atoms, 1,344 k-points) and 10 min (24 atoms, 150 k-points, cell with vacuum) on 4 vCPUs (Intel Xeon).", "Together these used 6.6 vCPU-hours.", "These runs were for 3 cuts of its faces together."]}}